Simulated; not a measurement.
{"material": "amorphous Si₃₅Ge₃₄Te₃₁", "nominal_atomic_percent": {"Ge": 34.0, "Si": 35.0, "Te": 31.0}, "how_its_cells_were_made": "A learned potential (a NEP) cooled 6 melts of about 100 atoms (starting temperature 1200 K) at 0.7 K/ps, under 0.3 GPa, and another, PET-MAD, annealed them. VASP, in r²SCAN+rVV10 without spin, then relaxed each glass's atoms and volume at 0 K. The melts were cooled under a load, which was chosen to bring six trial glasses near their measured densities. So fast a quench leaves more disorder than a real glass has, and the composition may really crystallise or unmix.", "cell": "Number 5 of 6. One cell's values scatter about the glass's.", "atoms_in_the_cell": {"Ge": 34, "Si": 35, "Te": 31}, "structure": {"method": "A learned potential's quench, last relaxed in r²SCAN+rVV10 by our DFT code.", "cubic_cell_side_angstrom": 13.887, "positions_angstrom": {"Ge": [[10.74, 9.97, 6.45], [13.02, 2.68, 2.23], [1.65, 0.54, 13.62], [2.57, 12.28, 5.66], [12.42, 12.7, 11.77], [5.71, 11.57, 13.59], [7.96, 5.61, 2.15], [13.07, 8.72, 9.62], [2.35, 6.82, 11.18], [5.09, 10.76, 9.87], [12.03, 6.92, 8.16], [1.99, 2.91, 7.01], [8.38, 10.66, 11.43], [4.05, 6.55, 12.93], [5.86, 4.31, 2.85], [7.15, 9.52, 2.48], [10.96, 7.69, 2.11], [13.57, 4.05, 10.21], [9.64, 6.79, 4.21], [2.46, 3.63, 4.34], [1.61, 9.05, 10.42], [9.41, 10.55, 13.61], [8.63, 9.15, 4.59], [3.23, 0.62, 6.58], [13.06, 9.43, 13.35], [0.18, 5.85, 11.82], [12.03, 12.84, 1.56], [13.16, 0.88, 0.54], [10.33, 7.44, 11.97], [9.95, 5.64, 8.39], [11.24, 10.24, 8.93], [8.67, 12.93, 10.42], [7.27, 6.27, 11.21], [13.56, 11.76, 3.15]], "Si": [[7.38, 7.64, 0.9], [11.77, 2.41, 10.54], [3.92, 11.19, 1.22], [9.54, 8.22, 0.21], [0.93, 12.6, 12.13], [11.62, 11.36, 13.58], [2.87, 7.32, 1.03], [7.93, 13.32, 2.48], [2.86, 5.37, 9.37], [7.69, 11.43, 1.12], [6.13, 7.75, 12.74], [2.3, 9.63, 0.63], [3.77, 7.92, 3.11], [6.12, 4.39, 10.42], [11.01, 12.48, 9.89], [6.15, 9.96, 11.89], [10.23, 13.84, 2.93], [4.84, 1.04, 4.73], [4.41, 0.97, 2.39], [9.31, 5.34, 11.98], [11.7, 0.98, 12.49], [4.23, 13.0, 10.17], [12.6, 7.75, 11.75], [0.71, 9.7, 2.46], [0.8, 6.26, 1.51], [9.58, 8.99, 10.28], [1.65, 13.02, 3.53], [13.24, 8.08, 1.48], [13.44, 5.04, 8.06], [4.67, 11.02, 5.0], [9.89, 3.92, 10.21], [4.88, 9.95, 2.94], [1.28, 10.29, 12.52], [2.87, 13.26, 1.55], [12.31, 11.41, 5.19]], "Te": [[10.61, 13.29, 5.38], [5.03, 4.91, 8.23], [10.5, 2.44, 3.12], [6.42, 2.96, 5.1], [13.15, 3.11, 6.55], [7.08, 11.2, 8.18], [5.16, 0.65, 8.39], [3.37, 3.23, 1.76], [6.73, 1.4, 1.39], [11.77, 0.72, 8.59], [0.67, 1.39, 4.13], [0.1, 4.35, 0.03], [9.22, 0.46, 12.76], [1.75, 13.08, 9.76], [0.36, 11.35, 6.92], [9.43, 4.75, 5.97], [9.45, 4.25, 0.39], [6.56, 12.94, 4.8], [2.05, 2.94, 9.89], [6.0, 9.32, 6.37], [1.91, 8.87, 4.58], [4.83, 3.99, 12.59], [0.43, 5.34, 3.83], [12.02, 7.77, 5.7], [8.0, 7.46, 8.92], [10.6, 10.15, 3.07], [3.42, 9.31, 8.54], [5.16, 13.87, 12.36], [7.78, 2.61, 9.69], [4.93, 6.21, 4.53], [1.66, 6.26, 7.35]]}}, "density": {"method": "The volume that VASP's r²SCAN+rVV10 gave after the learned potential's quench.", "known_error": "It was about 4% under the measured density in 32 chalcogenide glasses and films.", "g_per_cm3": 4.59}, "thermal_conductivity": {"method": "Calculated by the harmonic theory of Allen and Feldman, in r²SCAN+rVV10 without spin, by our plane-wave PAW DFT code. That relaxed the cell's atoms again at its volume, to 0.003 eV/Å, and found its force constants by perturbation theory, at 300 eV and Γ. They were interpolated to 4×4×4 wavevectors. The long-ranged forces of the Born charges are left out in this cell, where the filled and empty levels at that k-point, which may be a defect's, lie within 0.5 eV, and the levels there are smeared by 0.05 eV. A mode's diffusivity sums its couplings to the others by the heat flux, and we gave that sum's delta function a Gaussian's standard deviation of 0.52 meV, which is four spacings of the lower half of the modes. The modes have Bose–Einstein statistics, and the structure is frozen at every temperature. Anharmonicity, the long free paths of sound waves, any electrons' heat and a film's interfaces are left out.", "known_error": "It usually reads low, and it failed its check on changes. For about 35 chalcogenide glasses and films at room temperature, it gave a median of about 0.75 of the measured value, and 0.6 to 1.15 for eight in ten. Most bulk selenides read about 0.7, as did Ge₂Sb₂Te₅, the best-measured film, while one laboratory's films and two Te-rich glasses mostly read high. It followed the changes among bulk Ge–Ga–Se glasses, but among like tellurides it did worse than assuming none. Other temperatures are unchecked, and many such glasses soften or crystallise below 600 K.", "cautions": ["Some of these results are doubtful; see the notes after them."], "at_300_k_w_per_m_k": 0.203, "along_x_y_and_z_at_300_k_w_per_m_k": [0.219, 0.186, 0.204], "by_temperature_w_per_m_k": {"100 K": 0.176, "150 K": 0.191, "200 K": 0.198, "250 K": 0.201, "300 K": 0.203, "400 K": 0.205, "500 K": 0.206, "600 K": 0.207}, "notes_on_the_results": {"cautions": ["In this cell, some interpolated modes away from Γ are imaginary, and are left out."]}}, "run_times": ["r²SCAN+rVV10 relaxation, perturbation theory and Allen–Feldman sums in our DFT code (100 atoms): 760 s on 16 vCPUs (AMD EPYC)."]}